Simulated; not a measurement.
{"fragment": "COH", "formula": "CHO", "face": "HfN(100)", "about": "Part of a network of reactions for the thermal atomic layer deposition of HfN on itself. The slab was cut from the crystal at rev-vdW-DF2's lattice (a = 4.529 Å), and is 6.9 Å thick, with its lowest 50% of atoms held and Hf and N outermost. In rev-vdW-DF2 it had the lowest surface energy of 6 endings with the film's own formula, of 6 low-index faces that aren't polar, each in its smallest cell. In rev-vdW-DF2's tests of this slab with Cl, CO and an adatom, a finer k-mesh than the energies' moved an energy of adsorption by up to 0.02 eV (1.1%), a wider cell (where the site was the same) by 0.01 eV (0.6%), and more held layers by 0.07 eV (3.0%), where the percentages are of those energies' mean size. Its low work function can bring the program's warning of density in the vacuum, but 7.5 Å more vacuum moved the energies of NH₃, NH₂ and Br by at most 0.001 eV (0.1% of their binding). Vibrations are taken on a rigid slab, so by the reduced mass the stretch of a bond to one of its N, other than H's, can be a quarter or more too low.", "method": "Plane-wave PAW DFT. rev-vdW-DF2 made the structures and vibrations, from starts that learned potentials proposed, and r²SCAN+rVV10, optB88-vdW and RPBE are single points on those structures. optB88-vdW is close kin to rev-vdW-DF2, so their agreement shows little, and RPBE has no dispersion, so it binds large fragments too weakly. A star marks what is adsorbed. Each fragment is alone in its cell on a clean face, where a film that grows is crowded and rough. Energies are electronic, with no zero-point energy unless they say so. The slab is Hf40N40, with its lowest 40 atoms held, in a cell of 1.03 nm² by 22.5 Å, with a dipole correction. Its k-mesh is 2×2 shifted for structures and 3×3 for energies, which are extrapolated from a Gaussian smearing of 0.2 eV. Each energy had a search for lower electronic states. rev-vdW-DF2's also tested for a magnet, and the other methods have spin only where it found one. Free molecules and solids were relaxed in rev-vdW-DF2 too, in cells and meshes of their own, and each method has one cutoff for them and the slab. Atoms count as bonded within 1.22 times the sum of their covalent radii plus 0.1 Å, and hollows of different stacking aren't told apart. Wavenumbers are with the slab held still, so by the reduced mass the stretch of a bond to one of its atoms is too low, by up to about half where that atom is much the lighter.", "search": "The learned potential PET-MAD relaxed 40 starts, which were made by docking it at random sites. It then tried 16 changes to the lowest. Another learned potential relaxed 96 more starts. DFT relaxed 3 of the proposed structures.", "known_errors": ["Against 9 binding energies of H, O and small molecules on Ru, Rh and Ir, derived from measurements, the mean absolute error was 0.33 eV (29% of the mean size) in rev-vdW-DF2, 0.49 (43%) in r²SCAN+rVV10, 0.33 (29%) in optB88-vdW and 0.29 (25%) in RPBE. In rev-vdW-DF2, all of them were too strong. RPBE's error is mostly that of NH₃ and two alkanes, which it binds too weakly or not at all. In rev-vdW-DF2, 7 differences between them of over 0.2 eV (0.61 on average) were 25% off, and 100% had the right sign. So rev-vdW-DF2 missed our pass mark (0.2 eV and 25%, with differences under 50% off and 85% right in sign). Trends between faces are barely tested. No measured case had a halogen, a precursor or a large ligand, or was on Mo or a compound.", "A random 75 early fragments were searched again, about three times as hard and from another seed. In rev-vdW-DF2 that found a state over 0.1 eV lower (3% of a mean formation energy) in 6 of them, by at most 0.8 eV. The larger ones among them had had about 50 to 65 starts on PET-MAD, where later ones have 112."], "formation_energy_eV": {"reaction": "CH4(g) + H2O(g) → COH* + 2.5 H2(g)", "rev-vdW-DF2": 2.64, "r²SCAN+rVV10": 2.68, "optB88-vdW": 2.57, "RPBE": 3.38, "range": "0.81 eV, 29% of their mean size (0.11 eV without RPBE)", "signs": "agree"}, "in_rev-vdW-DF2": {"bonded": "C to 2 Hf and 1 N; O to 1 Hf", "bonds_to_the_slab_Å": {"C1–N(s)": [1.43], "C1–Hf(s)": [2.31, 2.38], "O2–Hf(s)": [2.44]}, "own_bonds_Å": {"C1–O2": 1.55, "O2–H3": 0.97}, "bader_charge_e": -0.62, "bader_charges_e": {"C1": -0.08, "O2": -1.09, "H3": 0.55}, "work_function_eV": {"clean": 2.87, "with_it": 2.83}, "d_band_centre_of_the_bonded_atoms_when_clean_eV": 1.44, "largest_move_of_a_slab_atom_Å": 0.21, "wavenumbers_cm-1": "120 184 363 370 466 633 732 1064 3625", "poses_and_their_eV_above_it_on_the_structures_mesh": [["C to 2 Hf and 1 N; O to 1 Hf", 0.0], ["C to 2 Hf and 1 N; O to 1 Hf", 0.08]], "structure_Å": "C1 0.00 0.00 1.13; O2 1.05 0.84 1.91; H3 0.62 1.13 2.74; Hf(s) -0.55 -2.00 -0.03; Hf(s) -1.63 1.09 -0.08; N(s) 0.48 0.10 -0.21; Hf(s) 1.53 2.17 -0.07"}, "run_times": ["a search for a fragment's poses with the learned potential PET-MAD (83 atoms): 223 s on 16 vCPUs (Intel Xeon).", "relaxations with a learned potential, and not DFT (83 atoms): 13 s on one shared H100.", "rev-vdW-DF2 relaxation of a slab, 4 runs (80 to 83 atoms): 41 to 169 s each on 16 vCPUs (AMD EPYC, Intel Xeon).", "rev-vdW-DF2 single point on a slab, with a search for lower electronic states, 3 runs (80 to 83 atoms): 29 to 496 s each on 16 vCPUs (AMD EPYC).", "r²SCAN+rVV10 single point on a slab, with a search for lower electronic states, 2 runs (80 to 83 atoms): 272 to 399 s each on 16 vCPUs (AMD EPYC, Intel Xeon).", "optB88-vdW single point on a slab, with a search for lower electronic states, 2 runs (80 to 83 atoms): 82 to 164 s each on 16 vCPUs (AMD EPYC, Intel Xeon).", "RPBE single point on a slab, with a search for lower electronic states, 2 runs (80 to 83 atoms): 51 to 135 s each on 16 vCPUs (AMD EPYC, Intel Xeon).", "rev-vdW-DF2 force constants of an adsorbate by finite differences in the DFT code (83 atoms): 350 s on 16 vCPUs (AMD EPYC)."]}